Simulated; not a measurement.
{"formula": "Pd6Sn2As", "space_group": "P-62m", "property": "Mössbauer parameters", "of": {"nucleus": "119Sn"}, "method": {"name": "r²SCAN", "program": "dft", "known_error": "In our tests its isomer shifts missed 27 measured ones by 0.12 mm/s on average, and its splittings were typically a quarter off, and too large for tin(II)."}, "notes": ["The parameters are for atoms at rest. Velocities are for the γ ray of 23.87 keV. The splitting has the sign of eQVzz, for the excited level's tabulated quadrupole moment Q of −132 mb (Stone, IAEA, INDC(NDS)-0833, 2021).", "The isomer shift is against CaSnO₃ or SnO₂, from the density at the nucleus by a straight line that is fitted to the measured shifts of 27 sites. How well it ranks similar crystals hasn't been tested.", "Spin–orbit coupling is left out, which can move the gradients at and beside Sn. In our tests it moved some heavy elements' by next to nothing, and Bi's in Bi₂Se₃ by over half."], "values": {"sites": {"Sn": {"isomer_shift_mm_per_s": 1.63, "quadrupole_splitting_mm_per_s": -1.03, "Vzz_1e21_V_per_m2": 12.5, "asymmetry": 0, "Vzz_axis": "along c"}}}, "structure": {"cell": {"a": 7.058, "c": 3.45}, "sites": [["Pd", "3f", 0.2602, 0, 0], ["Pd", "3g", 0.6155, 0, 0.5], ["Sn", "2c", "1/3", "2/3", 0], ["As", "1b", 0, 0, 0.5]], "relaxed_in": "r²SCAN", "starting_structure": "a calculated one from the Alexandria database"}, "ground_state": {"method": "r²SCAN", "program": "dft", "energy_above_hull_meV_per_atom": 0, "magnetic_order": "none"}, "notes_on_the_results": {"notes": ["By Löwdin's projections, Sn's valence shell holds 1.38 s and 2.72 p electrons, of which the p orbital along the axis of Vzz holds 0.82 electrons, and the two across it 0.95 each on average. These counts move charge from anions to cations, so they compare only between sites with like neighbours, and to about 0.03 electron. In our tests an imbalance of under 0.2 electron followed the gradient poorly. In a few test crystals an s electron was worth about +3.6 mm/s of shift, and a p electron −0.4."]}, "run_times": {"this_property": ["r²SCAN single point with electric field gradients (9 atoms, 3,456 k-points): 27 s on 16 vCPUs (AMD EPYC).", "r²SCAN single point with electric field gradients (9 atoms, 1,458 k-points): 46 s on 4 vCPUs (AMD EPYC).", "r²SCAN single point (9 atoms, 686 k-points): 38 s on 4 vCPUs (AMD EPYC).", "Together these used 13 vCPU-minutes."]}}